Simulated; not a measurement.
{"formula": "Na2WMoO6", "space_group": "P2_1/c", "property": "orbital make-up of the electronic states", "method": {"name": "r²SCAN+U (U = 3 eV on W and 2.7 eV on Mo), with Löwdin's projections of the states", "program": "our DFT code", "known_error": "In our tests on eleven compounds of Cr to Ni, VASP's U, which acts on other orbitals than our DFT code's, gave the d states 1 to 9 points more of the valence edge, in one made the lowest empty state another band's, and moved the d states' centre up by up to 0.4 eV and the anion's p down by up to 0.6 in the five where those were compared, while another choice of orbitals often changes a share by 10 to 60% of itself."}, "notes": ["Our DFT code projects the states on free atoms' orbitals, made orthogonal by Löwdin's method, and our own script averages over energy, so counts and shares are approximate.", "A shell's centre is the mean energy of the middle 80% of its filled states, over all its element's atoms, and its marks are the means around their 10% and 90% points. Its count includes its share of the bonds, so a formally empty shell has one too.", "What a shell has below the lowest energy that is counted, as in the 2s bands of N, O and F, is left out, so its count can be short.", "Energies are from the valence-band top, and states are counted down to −12 eV. A shell may have gaps between its marks, so its centre is a mean and needn't be a level. Weight in a distant band can pull a mark far out, and the centre too.", "The U lowers the filled states of the shell that it acts on and raises the empty ones, so these figures depend on its size.", "The shares of the highest filled and the lowest empty state are means over any states that are degenerate with them. Those within 0.3 eV can differ, since a flatter band nearby can outweigh that state.", "The rest of the states lies in shells that aren't named, such as most elements' outer s, or in no orbital, as between the atoms. Most metals' empty p shells aren't projected on, so their neighbours' counts and shares take in part of that weight.", "These states are calculated without spin–orbit coupling, which would split W 5d.", "The remaining notes are on the crystal's structure and ground state.", "The gap in r²SCAN+U may be too narrow, but a U on Mo or W can also open a gap in a crystal that is really a metal.", "r²SCAN+U can choose the wrong magnetic order, or give one to a crystal that really has none."], "caution": "The crystal's structure or ground state is in some doubt; see the notes after the results.", "values": {"filled_shells": {"W 5d": {"electrons_per_atom": 3.1, "centre_eV": -5.77, "lower_mark_eV": -7.2, "upper_mark_eV": -3.0}, "Mo 4d": {"electrons_per_atom": 3.7, "centre_eV": -4.14, "lower_mark_eV": -7.0, "upper_mark_eV": -0.2}, "O 2p": {"electrons_per_atom": 5.0, "centre_eV": -4.02, "lower_mark_eV": -6.7, "upper_mark_eV": -2.1}}, "shares_within_0.3_eV_of_the_valence_band_top_percent": {"Mo 4d": 48, "O 2p": 44, "W 5d": 5, "the rest": 3}, "shares_within_0.3_eV_of_the_conduction_band_bottom_percent": {"Mo 4d": 52, "W 5d": 35, "O 2p": 12, "the rest": 1}, "shares_of_the_highest_filled_state_percent": {"Mo 4d": 52, "O 2p": 45, "the rest": 4}, "shares_of_the_lowest_empty_state_percent": {"Mo 4d": 54, "W 5d": 38, "O 2p": 7}}, "structure": {"cell": {"a": 5.427, "b": 5.502, "c": 9.403, "beta": 125.31}, "sites": [["Na", "4e", 0.2557, 0.026, 0.7498], ["W", "2a", 0, 0, 0], ["Mo", "2d", 0.5, 0, 0.5], ["O", "4e", 0.1786, 0.0113, 0.2459], ["O", "4e", 0.2447, 0.7192, 0.0345], ["O", "4e", 0.3094, 0.2053, 0.0352]], "relaxed_in": "r²SCAN+U (U = 3 eV on W and 2.7 eV on Mo)", "starting_structure": "a calculated one from the Open Quantum Materials Database"}, "ground_state": {"method": "r²SCAN+U", "program": "our DFT code", "energy_above_hull_meV_per_atom": 28, "magnetic_order": "antiferromagnetic"}, "notes_on_the_results": {"notes": ["The remaining notes are on the crystal's structure and ground state.", "The electrons with a U may settle in several states, and this is the lowest that a search found in this cell."]}, "run_times": {"this_property": ["Our DFT code, r²SCAN+U single point with density of states (40 atoms, 4×4×4 k-mesh, 392-point k-mesh for the density of states, spin-polarised): 4.7 min on 16 vCPUs (Intel Xeon)."]}}